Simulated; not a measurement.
{"formula": "Rb2Na2SeS", "space_group": "P4mm", "property": "Bader charges", "method": {"name": "r²SCAN+rVV10, with Bader's analysis of the density", "program": "our DFT code", "known_error": "In our tests on over 100 crystals, our DFT code's and VASP's mean charges of an element differed by 0.01 e in the median, and by about 0.3 e at most, in perchlorates, where our DFT code's match a calculation with all the electrons."}, "notes": ["A Bader charge is not an oxidation state: in a salt it's usually smaller, and in an alloy it also counts how the atoms share the space.", "Our own script averages the atoms' charges, and gives any maximum of the density on a bond between two like atoms of a non-metal or metalloid to those atoms.", "The remaining notes are on the crystal's structure and ground state.", "The gap in r²SCAN+rVV10 is typically 20 to 30% too narrow, by our tests."], "structure": {"cell": {"a": 4.747, "c": 7.662}, "sites": [["Rb", "1a", 0, 0, 0], ["Rb", "1b", 0.5, 0.5, 0.2992], ["Na", "2c", 0.5, 0, 0.662], ["Se", "1a", 0, 0, 0.4461], ["S", "1b", 0.5, 0.5, 0.8608]], "relaxed_in": "r²SCAN+rVV10", "starting_structure": "a calculated one from the Open Quantum Materials Database"}, "values": {"mean_charges_e": {"Rb": 0.77, "Na": 0.82, "Se": -1.57, "S": -1.6}, "mean_basin_volumes_Å3": {"Rb": 30.3, "Na": 9.8, "Se": 48.0, "S": 44.1}}, "ground_state": {"method": "r²SCAN+rVV10", "program": "our DFT code", "energy_above_hull_meV_per_atom": 4, "magnetic_order": "none"}, "run_times": {"this_property": ["Our DFT code, r²SCAN+rVV10 single point with Bader charges (6 atoms, 216 k-points): 23 s on 4 vCPUs (Intel Xeon)."]}}